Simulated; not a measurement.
{"formula": "Cu2MgTiSe4", "space_group": "I-42m", "property": "electric field gradients and quadrupole couplings", "method": {"name": "r²SCAN", "program": "dft", "known_error": "In our tests on 74 crystals, 83 quadrupole couplings of various elements lay typically 10% from the measured ones, and within 25% four times in five, though small ones can be far off."}, "notes": ["The gradients are for atoms at rest. Vzz is the tensor's principal value of largest size. A coupling is the size of eQVzz/h, for the isotope's tabulated quadrupole moment Q (Stone, IAEA, INDC(NDS)-0833, 2021).", "The remaining notes are on the crystal's structure and ground state.", "r²SCAN puts Cu's and Ag's filled d levels too high, so such a compound's gap is typically 0.6 to 1.1 eV too narrow, and can close."], "caution": "Some of these results are doubtful; see the notes after them.", "values": {"sites": {"Cu": {"Vzz_1e21_V_per_m2": -0.59, "asymmetry": 0.0, "Vzz_axis": "along c", "isotope": "63Cu", "quadrupole_coupling_size_MHz": 3.15, "highest_NQR_line_MHz": 1.57}, "Mg": {"Vzz_1e21_V_per_m2": 0.4, "asymmetry": 0.0, "isotope": "25Mg", "quadrupole_coupling_size_MHz": 1.92, "highest_NQR_line_MHz": 0.576}, "Ti": {"Vzz_1e21_V_per_m2": -0.107, "asymmetry": 0.0, "isotope": "49Ti", "quadrupole_coupling_size_MHz": 0.637, "highest_NQR_line_MHz": 0.136}, "Se": {"Vzz_1e21_V_per_m2": 3.0, "asymmetry": 0.98}}}, "structure": {"cell": {"a": 5.737, "c": 11.089}, "sites": [["Cu", "4d", 0, 0.5, 0.25], ["Mg", "2a", 0, 0, 0], ["Ti", "2b", 0, 0, 0.5], ["Se", "8i", 0.2377, 0.2377, 0.3691]], "relaxed_in": "r²SCAN", "starting_structure": "a calculated one from the Alexandria database"}, "ground_state": {"method": "r²SCAN", "program": "dft", "energy_above_hull_meV_per_atom": 73, "magnetic_order": "none"}, "notes_on_the_results": {"notes": ["By Löwdin's projections, Cu's d orbitals hold 9.80 electrons, and dxy + dx²−y² − (dxz + dyz)/2 − dz² is −0.03, with z along the axis of Vzz. These counts move charge from anions to cations, so they compare only between sites with like neighbours, and to about 0.03 electron. A positive imbalance makes Vzz more positive, but uneven p orbitals, which aren't counted, often outweigh it.", "Where the asymmetry is near 1, Vzz's sign and axis say little."]}, "run_times": {"this_property": ["r²SCAN single point with electric field gradients (8 atoms, 200 k-points): 16 s on 4 vCPUs (AMD EPYC).", "r²SCAN single point (8 atoms, 200 k-points): 19 s on 4 vCPUs (AMD EPYC).", "Together these used 2.3 vCPU-minutes."]}}